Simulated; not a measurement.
{"formula": "LiBa2N", "space_group": "P4_2/nmc", "property": "orbital make-up of the electronic states", "method": {"name": "r²SCAN+rVV10, with Löwdin's projections of the states", "program": "our DFT code", "known_error": "In our tests on 61 crystals, our DFT code and VASP agreed within 0.05 eV on a centre and 1 point on a share nine times in ten, but another choice of orbitals often changes a share by 10 to 60% of itself, and typically moves a centre by 0.1 eV, or by 0.3 for an early metal's d and 0.7 for a metal's p."}, "notes": ["Our DFT code projects the states on free atoms' orbitals, made orthogonal by Löwdin's method, and our own script averages over energy, so counts and shares are approximate.", "The remaining notes are on the crystal's structure and ground state.", "r²SCAN+rVV10 can give a metal moments that are too large, or that the real one lacks, and can choose the wrong order."], "caution": "The crystal's structure or ground state is in some doubt; see the notes after the results.", "values": {"filled_shells": null, "shares_at_the_fermi_level_percent": null}, "structure": {"origin_choice": 2, "cell": {"a": 8.051, "c": 15.969}, "sites": [["Li", "8g", 0.25, 0.5226, 0.0362], ["Ba", "8g", 0.25, 0.028, 0.641], ["Ba", "8g", 0.25, 0.5164, 0.3346], ["N", "8g", 0.25, 0.0022, 0.1615]], "relaxed_in": "r²SCAN+rVV10", "starting_structure": "a calculated one from the Materials Project"}, "ground_state": {"method": "r²SCAN+rVV10", "program": "our DFT code", "energy_above_hull_meV_per_atom": 37, "magnetic_order": "ferromagnetic", "kind_of_order_is_decided_in_this_method": false}, "notes_on_the_results": {"notes": ["A run for this analysis departs from the ground state's: a moment differs by 0.15 μB. So one of the two isn't converged, or they are in different states. For that reason its figures, which follow, don't count as the crystal's values. Filled states per atom, of the shells that this analysis covers, with their centre, and in brackets their mean energies around the 10% and the 90% mark: Ba 5p, 6.0 electrons at −13.90 eV (−14.86 to −12.93); N 2p, 4.8 electrons at −2.03 eV (−2.53 to −1.45). Energies are from the Fermi level, and states are counted down to −12 eV, or −17 for Ba 5p. A shell may have gaps between its marks, and a little weight in a distant band can pull either one far out.", "A run for this analysis departs from the ground state's: a moment differs by 0.15 μB. So one of the two isn't converged, or they are in different states. For that reason its figures, which follow, don't count as the crystal's values. States at the Fermi level, per eV and per atom of each element: Ba 5d 0.504 and N 2p 0.168. So the states there are 55% Ba 5d, 9% N 2p and 36% in other orbitals. The d shell of Ba is wide enough to take in part of its neighbours' states, so its share can be too high. All the states, of both spins, per eV and atom: 0.460 at the Fermi level. Below it they average 0.452 over 0.3 eV and 0.322 over 1.5 eV, and above it 0.588 and 0.700. Within 1.5 eV of the Fermi level, and averaged over about 0.1 eV, that density is highest (1.05) at +0.50 eV, and stays above half of that from +0.03 to +1.18 eV. It is lowest (0.16) at −1.40 eV.", "The remaining notes are on the crystal's structure and ground state.", "The magnetic order is undecided, since a rougher run with opposed spins, which are slight within the atomic spheres, ended near or below parallel spins and wasn't followed up."]}, "run_times": {"this_property": ["Our DFT code, r²SCAN+rVV10 single point with density of states, 4 runs (32 atoms, 320-point k-mesh for the density of states, spin-polarised): from 5.6 min (75 k-points) to 7.7 min (196 k-points) on 16 vCPUs (AMD EPYC), summing to 28 min.", "Of these, the runs added for the analysis of the shells (methods run: r²SCAN+rVV10) used 4.0 vCPU-hours.", "Of these, the runs added for the analysis of the Fermi level (methods run: r²SCAN+rVV10) used 3.4 vCPU-hours.", "A calculation may also rest on runs that weren't added for it."]}}